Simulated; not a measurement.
{"subject": "A step of wet etching: the Si–N bond of Si(OSiH₃)₃–NHSiH₃, attacked in water by H₃PO₄, with 3 further water molecules", "context": "The cluster is a free molecule that stands for one site of silicon oxynitride, with no lattice to hold it. The etchant is met in hot phosphoric acid. Clusters and etchants are crossed systematically, so this needn't be a workable etch, and one step's rate isn't a film's etch rate.", "cluster_smiles": "[SiH3]O[Si:1](O[SiH3])(O[SiH3])[NH:2][SiH3]", "etchant_smiles": "[OH:3]P(O)(O)=O", "numbered_atoms": "1 is the centre, 2 leaves it, and 3 or an atom like it attacks. Protons on N, O, S and halogens are free to move, so the names are of the starting forms.", "total_charge": 0, "method": {"search": "A learned potential (OrbMol-v2), with a correction for the solvent that we fitted to DFT, searched at random for the complexes, intermediates and saddles, with protons passing directly or by way of the other molecules. It kept only paths on which the named etchant breaks the named bond, though a water may bind the centre too, and which leave the cluster's other bonds whole. So an attack by another of the molecules, on another bond or on a capping group may be faster. Most of that search ran on a quicker network that we taught to copy the potential, which then refined the lowest. All structures are closed shells, so no path by way of radicals, or of the solid's own electrons and holes, was searched.", "structures_and_vibrations": "B3LYP-D4 in PySCF, in a C-PCM continuum of water with SMD's radii (but at least 2 Å for metals), then converged the lowest candidates, followed each saddle downhill to both its ends by relaxations in short steps, and gave the vibrations, by differences of its forces. Its basis is def2-SVP on H to F, and def2-TZVP on heavier atoms without the main groups' f functions, with diffuse functions on N, chalcogens and halogens. Every structure, vibration and energy here is from DFT or beyond. ", "energies": "Final energies are single points by PySCF, in the def2-TZVPD basis with density fitting, in SMD's continuum of water at 25 °C, with SMD18's radii for Br and I and at least 2 Å for each metal. Elements past Kr have def2's scalar-relativistic core potentials, and there is no other relativity, no spin–orbit coupling and no counterpoise correction. The second continuum is C-PCM, with 1.2 times the van der Waals radii (1.32 Å for H, and at least 2.4 Å for metals) and no surface tensions. The values in a vacuum are on the same structures. There most ions with two or more negative charges don't bind their last electrons, which only the basis holds in. CCSD(T) is a composite estimate of its basis limit in a vacuum, with ωB97M-V's solvation energy added: Hartree–Fock in quadruple zeta, MP2's correlation extrapolated from triple and quadruple zeta (both by PySCF), and Psi4's DLPNO-CCSD(T) less its local MP2 in triple zeta, with its normal cut-offs, but for a tight one on pairs and looser ones on triples. The bases are jun-cc-pV(n+d)Z for H, B to F and Al to Cl, cc-pwCVnZ for the d block, and aug-cc-pwCVnZ less its highest diffuse shell for the heavier p block, with core potentials from Cu on. The d block's outer cores and the heavier p block's d shells are correlated, and other cores are frozen. On 14 small reactions of ours, the local approximation was 0.014 eV (0.6% of their mean size) from canonical CCSD(T) on average, and at most 0.04 eV (3%), and bound every complex a little too weakly.", "charges_and_bond_orders": "Charges, Wiberg's bond orders (both in intrinsic atomic orbitals) and frontier levels are ωB97M-V's in SMD. Atoms are numbered by their lines in that point's own structure, and angles are in degrees.", "free_energies": "A free energy adds to each method's energy the zero-point and thermal terms of a rigid rotor and harmonic oscillator, with Grimme's free-rotor entropy for soft modes, at 1 mol/L. Each state is the lowest arrangement that was found for it, with no symmetry number or entropy of conformers, so values are for one bond. Changes of conformer and of hydrogen bonds, the moves of protons away from an intermediate's centre or within the reactants' and products' complexes, and a metal's uptake of water are all taken to be fast.", "barriers_and_rates": "The barrier is the largest rise in free energy along the path, from the separate reactants, their complex, or any intermediate that is reached before that rise's top. B3LYP-D4, with estimated thermal terms, judges which minima off the path are so reached. But where such a minimum seemed deep enough to raise the barrier, and its way in lay within about 30 kJ/mol of that top, ωB97M-V at 25 °C settles it for all methods. Every method's barrier is along the path that is lowest by ωB97M-V, which needn't be its own lowest. Rates are Eyring's, with no tunnelling or recrossing. The continuum is that of pure water at 25 °C at every temperature, which is a rough stand-in for a hot or concentrated bath, and its own entropy is counted in the energy. Bringing molecules together costs a gas's entropy here, so a barrier from the separate reactants probably grows too fast with temperature, by roughly 15 kJ/mol in 100 K, and these rates give no reliable activation energy."}, "known_errors": "These calculations missed their check against measurements, in every method. On 31 measured rates of molecules in water, ωB97M-V's barriers are 13 kJ/mol (17%) off on average, which is over a hundredfold in rate. It orders 49 of 53 clearly different pairs of molecules' rates rightly, but its differences are about as far off as the measured ones are large. Against 19 etch rates of Si, Ge and their compounds, each taken as one site's barrier, it's 27 kJ/mol (30%) off, and orders only 16 of 21 clear pairs rightly, so it doesn't predict selectivities. Its 22 activation energies are 30 kJ/mol (51%) too low on average. No molecule tested an oxidation, fluoride's attack on Si, or any bond of Si or Ge but Si–O, and nothing tested HfO₂, ZrO₂, a low-k film or any III–V compound but AlN. For Si–N bonds, ωB97M-V's barriers are 38 kJ/mol (40%) too low on average against six etch rates of silicon nitride, and they wrongly make it faster than silica in dilute HF. In our own tests, three new searches in place of the one, with an earlier and less thorough way of following them up, moved 102 barriers by 4 kJ/mol (6%) on average, 13 of them by over 10, and by at most 26. Converging and vibrating the structures again in a triple-zeta basis on every atom moved 21 smaller cases' barriers by 1.2 kJ/mol (1.4%) on average, and by at most 4. The forces leave out the grid's response. Adding it, on a finer grid, moved 34 structures' free energies by 0.3 kJ/mol on average (0.4% of a typical barrier), and by at most 3.", "separate_reactants": {"about": "The zero of every level is the cluster alone at 1 mol/L, and the etchant together with its waters at 1 mol/L, each in the continuum.", "cluster": {"centre": "Si3", "centre's_charge": 1.9, "centre's_neighbours": [{"atoms": "Si3–N2", "group": "NH(Si), which leaves", "length_ang": 1.697, "bond_order": 0.79, "charge": -1.2, "hydrogen_bonds_accepted": 0}, {"atoms": "Si3–O4", "group": "O(Si)", "length_ang": 1.627, "bond_order": 0.72, "charge": -1.01, "hydrogen_bonds_accepted": 0, "angle_from_the_leaving_atom": 106}, {"atoms": "Si3–O6", "group": "O(Si)", "length_ang": 1.635, "bond_order": 0.71, "charge": -1.01, "hydrogen_bonds_accepted": 0, "angle_from_the_leaving_atom": 114}, {"atoms": "Si3–O8", "group": "O(Si)", "length_ang": 1.626, "bond_order": 0.73, "charge": -1.01, "hydrogen_bonds_accepted": 0, "angle_from_the_leaving_atom": 112}], "highest_filled_eV": -9.997, "lowest_empty_eV": 0.778}, "etchant_with_its_waters": {"molecules": "H₃PO₄ + 3 H₂O", "highest_filled_eV": -11.023, "imaginary_modes_counted_as_real_per_cm": ["14i"]}}, "mechanism": "associative: the centre takes a new group, and the bond breaks afterwards", "lowest_path_found": [{"point": "the reactants' complex", "molecules": "Si₅H₁₃NO₃ + H₃PO₄ + 3 H₂O", "free_energy_at_25_C_kJ_per_mol": {"ωB97M-V": 28.4, "PBE0-D3(BJ)": 23.9, "r²SCAN-D4": 24.3, "LC-ωPBE-D3(BJ)": 26.6, "ωB97M-V in C-PCM": 28.6}, "energy_without_thermal_terms_by_ωB97M-V_kJ_per_mol": -41.6, "centre": "Si3", "centre's_charge": 1.88, "centre's_neighbours": [{"atoms": "Si3–N8", "group": "NH(Si), which leaves", "length_ang": 1.69, "bond_order": 0.82, "charge": -1.2, "hydrogen_bonds_accepted": 0}, {"atoms": "Si3–O2", "group": "O(Si)", "length_ang": 1.649, "bond_order": 0.68, "charge": -0.99, "hydrogen_bonds_accepted": 1, "angle_from_the_leaving_atom": 113}, {"atoms": "Si3–O4", "group": "O(Si)", "length_ang": 1.635, "bond_order": 0.71, "charge": -1.0, "hydrogen_bonds_accepted": 1, "angle_from_the_leaving_atom": 111}, {"atoms": "Si3–O6", "group": "O(Si)", "length_ang": 1.618, "bond_order": 0.74, "charge": -1.0, "hydrogen_bonds_accepted": 0, "angle_from_the_leaving_atom": 111}]}, {"point": "saddle 1", "what": "Between the two ends of its descents, Si3–O12 forms.", "unstable_mode_per_cm": "100i", "that_mode_mostly_changes": ["Si3–O12"], "free_energy_at_25_C_kJ_per_mol": {"ωB97M-V": 56.5, "PBE0-D3(BJ)": 56.6, "r²SCAN-D4": 57.1, "LC-ωPBE-D3(BJ)": 52.5, "ωB97M-V in C-PCM": 60.5}, "energy_without_thermal_terms_by_ωB97M-V_kJ_per_mol": -28.3, "centre": "Si3", "centre's_charge": 1.87, "centre's_neighbours": [{"atoms": "Si3–N8", "group": "NH₂(Si), which leaves", "length_ang": 1.826, "bond_order": 0.57, "charge": -0.95, "hydrogen_bonds_accepted": 0}, {"atoms": "Si3–O2", "group": "O(Si)", "length_ang": 1.667, "bond_order": 0.65, "charge": -1.02, "hydrogen_bonds_accepted": 0, "angle_from_the_leaving_atom": 93}, {"atoms": "Si3–O4", "group": "O(Si)", "length_ang": 1.617, "bond_order": 0.76, "charge": -0.99, "hydrogen_bonds_accepted": 0, "angle_from_the_leaving_atom": 114}, {"atoms": "Si3–O6", "group": "O(Si)", "length_ang": 1.623, "bond_order": 0.76, "charge": -0.99, "hydrogen_bonds_accepted": 0, "angle_from_the_leaving_atom": 118}, {"atoms": "Si3–O12", "group": "O(P)", "length_ang": 2.23, "bond_order": 0.23, "charge": -1.0, "hydrogen_bonds_accepted": 0, "angle_from_the_leaving_atom": 83}]}, {"point": "intermediate 1", "what": "an adduct", "molecules": "Si₅H₁₆PNO₇ + 3 H₂O", "free_energy_at_25_C_kJ_per_mol": {"ωB97M-V": 17.1, "PBE0-D3(BJ)": 16.9, "r²SCAN-D4": 15.9, "LC-ωPBE-D3(BJ)": 10.3, "ωB97M-V in C-PCM": 23.4}, "energy_without_thermal_terms_by_ωB97M-V_kJ_per_mol": -70.1, "centre": "Si3", "centre's_charge": 1.85, "centre's_neighbours": [{"atoms": "Si3–N8", "group": "NH₂(Si), which leaves", "length_ang": 2.012, "bond_order": 0.4, "charge": -0.93, "hydrogen_bonds_accepted": 0}, {"atoms": "Si3–O2", "group": "O(Si)", "length_ang": 1.642, "bond_order": 0.7, "charge": -1.0, "hydrogen_bonds_accepted": 0, "angle_from_the_leaving_atom": 86}, {"atoms": "Si3–O4", "group": "O(Si)", "length_ang": 1.657, "bond_order": 0.67, "charge": -1.01, "hydrogen_bonds_accepted": 1, "angle_from_the_leaving_atom": 88}, {"atoms": "Si3–O6", "group": "O(Si)", "length_ang": 1.647, "bond_order": 0.71, "charge": -1.01, "hydrogen_bonds_accepted": 0, "angle_from_the_leaving_atom": 87}, {"atoms": "Si3–O14", "group": "O(P)", "length_ang": 1.775, "bond_order": 0.52, "charge": -0.96, "hydrogen_bonds_accepted": 0, "angle_from_the_leaving_atom": 177}]}, {"point": "saddle 2", "what": "Between the two ends of its descents, Si3–N8 breaks.", "unstable_mode_per_cm": "116i", "that_mode_mostly_changes": ["Si3–N8"], "free_energy_at_25_C_kJ_per_mol": {"ωB97M-V": 22.1, "PBE0-D3(BJ)": 22.4, "r²SCAN-D4": 20.8, "LC-ωPBE-D3(BJ)": 19.4, "ωB97M-V in C-PCM": 27.6}, "energy_without_thermal_terms_by_ωB97M-V_kJ_per_mol": -56.2, "centre": "Si3", "centre's_charge": 1.9, "centre's_neighbours": [{"atoms": "Si3–N8", "group": "NH₂(Si), which leaves", "length_ang": 2.545, "bond_order": 0.16, "charge": -0.98, "hydrogen_bonds_accepted": 0}, {"atoms": "Si3–O2", "group": "O(Si)", "length_ang": 1.613, "bond_order": 0.74, "charge": -0.99, "hydrogen_bonds_accepted": 0, "angle_from_the_leaving_atom": 79}, {"atoms": "Si3–O4", "group": "O(Si)", "length_ang": 1.629, "bond_order": 0.71, "charge": -1.0, "hydrogen_bonds_accepted": 1, "angle_from_the_leaving_atom": 81}, {"atoms": "Si3–O6", "group": "O(Si)", "length_ang": 1.618, "bond_order": 0.74, "charge": -1.0, "hydrogen_bonds_accepted": 0, "angle_from_the_leaving_atom": 79}, {"atoms": "Si3–O14", "group": "O(P)", "length_ang": 1.698, "bond_order": 0.6, "charge": -0.97, "hydrogen_bonds_accepted": 0, "angle_from_the_leaving_atom": 178}]}, {"point": "the products' complex", "molecules": "Si₄H₁₀PO₇⁻ + SiH₆N⁺ + 3 H₂O", "free_energy_at_25_C_kJ_per_mol": {"ωB97M-V": -18.4, "PBE0-D3(BJ)": -19.9, "r²SCAN-D4": -21.4, "LC-ωPBE-D3(BJ)": -20.5, "ωB97M-V in C-PCM": -12.2}, "energy_without_thermal_terms_by_ωB97M-V_kJ_per_mol": -99.3, "centre": "Si3", "centre's_charge": 1.94, "centre's_neighbours": [{"atoms": "Si3–N8", "group": "NH₃(Si), which leaves", "length_ang": 4.22, "bond_order": 0, "charge": -0.8, "hydrogen_bonds_accepted": 0}, {"atoms": "Si3–O2", "group": "O(Si)", "length_ang": 1.609, "bond_order": 0.76, "charge": -1.0, "hydrogen_bonds_accepted": 0}, {"atoms": "Si3–O4", "group": "O(Si)", "length_ang": 1.61, "bond_order": 0.75, "charge": -1.01, "hydrogen_bonds_accepted": 0}, {"atoms": "Si3–O6", "group": "O(Si)", "length_ang": 1.627, "bond_order": 0.72, "charge": -1.0, "hydrogen_bonds_accepted": 1}, {"atoms": "Si3–O13", "group": "O(P)", "length_ang": 1.641, "bond_order": 0.69, "charge": -0.98, "hydrogen_bonds_accepted": 0}]}], "barrier": {"at_25_C_kJ_per_mol": {"ωB97M-V": 56.5, "PBE0-D3(BJ)": 56.6, "r²SCAN-D4": 57.1, "LC-ωPBE-D3(BJ)": 52.5, "ωB97M-V in C-PCM": 60.5}, "range_over_the_methods_kJ_per_mol": 8.0, "that_range_as_percent_of_ωB97M-V's_barrier": 14, "by_ωB97M-V_it_runs": "from the separate reactants to saddle 1", "its_parts_by_ωB97M-V_kJ_per_mol": {"energy_in_a_vacuum": -78.7, "the_continuum": 50.4, "zero_point_energy": 16.7, "thermal_enthalpy": -5.2, "minus_T_times_entropy": 73.2}, "the_same_rise_by_the_structures'_B3LYP-D4_kJ_per_mol": 60.5}, "rates": [{"celsius": 25, "barrier_by_ωB97M-V_kJ_per_mol": 56.5, "log10_of_the_rate_per_second_with_1_mol_per_L_of_etchant": {"ωB97M-V": 2.9, "PBE0-D3(BJ)": 2.9, "r²SCAN-D4": 2.8, "LC-ωPBE-D3(BJ)": 3.6, "ωB97M-V in C-PCM": 2.2}, "log10_of_the_dilute_rate_constant_from_the_separate_reactants_by_ωB97M-V_L_per_mol_s": 2.9}, {"celsius": 80, "barrier_by_ωB97M-V_kJ_per_mol": 69.1, "log10_of_the_rate_per_second_with_1_mol_per_L_of_etchant": {"ωB97M-V": 2.6, "PBE0-D3(BJ)": 2.6, "r²SCAN-D4": 2.5, "LC-ωPBE-D3(BJ)": 3.2, "ωB97M-V in C-PCM": 2.0}}, {"celsius": 160, "barrier_by_ωB97M-V_kJ_per_mol": 87.3, "log10_of_the_rate_per_second_with_1_mol_per_L_of_etchant": {"ωB97M-V": 2.4, "PBE0-D3(BJ)": 2.4, "r²SCAN-D4": 2.4, "LC-ωPBE-D3(BJ)": 2.9, "ωB97M-V in C-PCM": 1.9}}], "net_reaction": {"about": "That bond's reaction with the neutral reagent, between separate molecules in the continuum with no explicit water, each at 1 mol/L but for water, which is pure. Against eight measured equilibria, ωB97M-V's net reactions are 28 kJ/mol (109%) too favourable for the four in which HF replaces a borate's OH, and 6 (47%) off on average for the rest.", "smiles": "O=P(O)(O)O + [SiH3]N[Si](O[SiH3])(O[SiH3])O[SiH3] >> N[SiH3] + O=P(O)(O)O[Si](O[SiH3])(O[SiH3])O[SiH3]", "free_energy_at_25_C_kJ_per_mol": {"ωB97M-V": -27.6, "PBE0-D3(BJ)": -24.5, "r²SCAN-D4": -27.9, "LC-ωPBE-D3(BJ)": -26.3, "CCSD(T)": -28.0, "ωB97M-V in C-PCM": -27.9}, "energy_without_thermal_terms_by_ωB97M-V_kJ_per_mol": -37.1}, "other_saddles_or_held_points": {"about": "These are the structures' own B3LYP-D4 energies, with no thermal terms, above the reactants' complex. None is on the paths above.", "list": [{"between": ["intermediate 1", "an adduct"], "is_a_saddle": true, "energy_kJ_per_mol": 23.6, "changing_bonds_ang": ["Si–O 2.69"]}, {"between": ["an adduct", "an adduct"], "is_a_saddle": true, "energy_kJ_per_mol": 32.5, "changing_bonds_ang": ["O–H 1.24", "O–H 1.18"]}, {"between": ["intermediate 1", "an adduct"], "is_a_saddle": true, "energy_kJ_per_mol": 36.4, "changing_bonds_ang": ["N–H 1.33", "O–H 1.19"]}, {"between": ["the reactants' complex", "an adduct"], "is_a_saddle": true, "energy_kJ_per_mol": 37.0, "changing_bonds_ang": ["Si–O 1.98", "O–H 1.22", "O–H 1.19"]}, {"between": ["an adduct", "an adduct"], "is_a_saddle": true, "energy_kJ_per_mol": 38.7, "changing_bonds_ang": ["Si–O 2.27"]}, {"between": ["the reactants' complex", "an adduct"], "is_a_saddle": true, "energy_kJ_per_mol": 45.6, "changing_bonds_ang": ["Si–O 2.36"]}, {"between": ["intermediate 1", "an adduct"], "is_a_saddle": true, "energy_kJ_per_mol": 47.9, "changing_bonds_ang": ["O–H 1.14", "O–H 1.29", "O–H 1.63"]}]}, "starts_in_the_search": 9069, "series": ["Si–NHSiH₃, with NH₂ or OSiH₃ on the centre, in which what changes is the number of OSiH₃ groups on the centre", "Si(OSiH₃)₃–NHSiH₃ with each etchant"], "structures_ang": {"the separate cluster": ["Si -1.515 -2.627 -0.269", "N -1.395 -1.097 0.542", "Si -0.470 0.241 0.056", "O 0.039 -0.096 -1.452", "Si 1.338 -0.160 -2.464", "O 0.831 0.514 1.007", "Si 1.923 -0.288 1.950", "O -1.337 1.615 0.076", "Si -1.200 3.212 0.478", "H -2.203 -3.566 0.648", "H -2.288 -2.540 -1.535", "H -0.168 -3.153 -0.604", "H -1.940 -1.002 1.400", "H 2.587 -0.250 -1.671", "H 1.365 1.059 -3.306", "H 1.194 -1.359 -3.321", "H 3.128 0.563 2.068", "H 1.342 -0.527 3.292", "H 2.277 -1.586 1.326", "H -1.020 3.349 1.943", "H -0.039 3.812 -0.222", "H -2.448 3.885 0.057"], "the reactants' complex": ["Si -1.746 2.787 1.045", "O -0.943 1.373 0.660", "Si -1.331 0.017 -0.194", "O -0.662 0.245 -1.669", "Si -0.132 -0.657 -2.960", "O -2.946 -0.002 -0.279", "Si -4.333 -0.776 -0.720", "N -0.733 -1.396 0.515", "Si -1.431 -2.420 1.727", "O 2.334 0.234 -0.618", "P 2.700 1.264 0.508", "O 2.585 2.651 -0.204", "O 1.578 1.164 1.622", "O 4.022 1.066 1.153", "O 0.494 2.899 -1.704", "O 2.199 -2.191 0.276", "O 4.140 -1.574 2.069", "H -0.718 3.739 1.514", "H -2.442 3.306 -0.153", "H -2.725 2.511 2.120", "H 0.641 -1.823 -2.479", "H -1.305 -1.120 -3.737", "H 0.715 0.228 -3.786", "H -4.853 -0.154 -1.960", "H -4.051 -2.212 -0.957", "H -5.317 -0.624 0.374", "H 0.256 -1.607 0.329", "H -0.747 -2.272 3.038", "H -1.333 -3.845 1.323", "H -2.855 -2.044 1.882", "H 2.280 -0.739 -0.326", "H 1.770 2.770 -0.810", "H 0.646 1.261 1.296", "H 0.075 2.015 -1.753", "H 0.721 3.126 -2.619", "H 2.898 -2.109 0.978", "H 2.506 -2.880 -0.333", "H 4.173 -0.616 1.835", "H 3.867 -1.596 2.999"], "saddle 1": ["Si -1.697 0.267 3.618", "O -0.542 -0.409 2.663", "Si 0.393 0.074 1.370", "O 1.854 -0.391 1.884", "Si 3.440 -0.430 1.418", "O -0.052 1.633 1.300", "Si 0.232 3.007 0.420", "N -0.406 -1.092 0.214", "Si -0.975 -2.674 0.922", "O 3.262 0.280 -2.269", "P 1.717 0.189 -1.877", "O 1.510 0.684 -0.460", "O 1.041 1.177 -2.909", "O 1.279 -1.235 -2.088", "O -1.536 0.867 -2.976", "O -2.673 0.481 -0.443", "O -1.062 -1.823 -3.348", "H -1.130 1.368 4.434", "H -2.209 -0.796 4.515", "H -2.816 0.797 2.798", "H 4.179 -0.978 2.580", "H 3.628 -1.333 0.262", "H 3.953 0.924 1.117", "H -0.530 4.066 1.128", "H 1.662 3.382 0.421", "H -0.294 2.897 -0.955", "H 0.181 -1.283 -0.629", "H -1.150 -3.558 -0.250", "H -2.259 -2.438 1.602", "H 0.083 -3.176 1.814", "H 3.693 1.121 -2.038", "H -1.250 -0.584 -0.150", "H 0.022 1.128 -2.912", "H -1.513 -0.101 -3.178", "H -1.932 0.905 -2.078", "H -2.841 1.115 0.272", "H -3.508 -0.001 -0.555", "H -1.565 -2.380 -2.734", "H -0.190 -1.680 -2.903"], "intermediate 1": ["Si 0.408 3.136 -1.330", "O 1.093 1.714 -0.872", "Si 1.006 0.364 0.058", "O 0.843 -1.068 -0.760", "Si 0.666 -2.676 -0.425", "O 1.327 0.350 1.673", "Si 0.403 0.408 3.044", "N 2.995 0.227 -0.214", "Si 3.588 0.575 -1.881", "O -2.350 -1.231 -0.389", "P -2.114 0.323 -0.279", "O -2.074 0.811 -1.773", "O -3.185 1.044 0.464", "O -0.730 0.546 0.376", "O -2.724 -2.339 1.925", "O -3.762 -0.024 2.910", "O -0.338 -0.380 -3.306", "H -0.779 3.452 -0.503", "H 0.023 3.052 -2.758", "H 1.421 4.204 -1.159", "H 2.010 -3.304 -0.380", "H -0.129 -3.289 -1.511", "H 0.003 -2.863 0.885", "H -0.496 -0.765 3.130", "H -0.388 1.658 3.112", "H 1.353 0.374 4.181", "H 3.311 -0.696 0.106", "H 3.767 2.034 -1.999", "H 2.613 0.050 -2.852", "H 4.888 -0.115 -2.042", "H -2.479 -1.703 0.505", "H -1.443 0.330 -2.403", "H 3.426 0.886 0.445", "H -1.854 -2.507 2.319", "H -3.083 -1.552 2.414", "H -3.216 0.413 3.580", "H -3.565 0.452 2.065", "H 0.264 -0.720 -2.616", "H -0.696 -1.170 -3.740"], "saddle 2": ["Si 0.578 3.139 -1.338", "O 1.051 1.720 -0.649", "Si 0.624 0.388 0.154", "O 0.676 -0.977 -0.734", "Si 0.755 -2.617 -0.508", "O 1.004 0.262 1.721", "Si 0.261 0.179 3.197", "N 3.149 0.101 0.013", "Si 3.742 0.472 -1.591", "O -2.479 -1.258 -0.570", "P -2.388 0.304 -0.443", "O -2.281 0.819 -1.918", "O -3.533 0.940 0.260", "O -1.051 0.626 0.301", "O -2.699 -2.402 1.726", "O -3.855 -0.170 2.774", "O -0.337 -0.181 -3.328", "H 1.619 4.151 -1.053", "H -0.720 3.578 -0.775", "H 0.454 2.944 -2.801", "H 2.178 -3.028 -0.483", "H 0.062 -3.257 -1.645", "H 0.111 -2.977 0.775", "H -0.476 -1.100 3.316", "H -0.675 1.314 3.370", "H 1.328 0.244 4.220", "H 3.352 -0.844 0.344", "H 5.102 -0.078 -1.839", "H 3.794 1.943 -1.736", "H 2.828 -0.111 -2.600", "H -2.548 -1.753 0.325", "H -1.544 0.431 -2.503", "H 3.476 0.746 0.735", "H -1.812 -2.540 2.093", "H -3.083 -1.645 2.241", "H -3.317 0.326 3.410", "H -3.773 0.326 1.925", "H 0.181 0.513 -3.765", "H 0.246 -0.528 -2.625"], "the products' complex": ["Si 1.192 -3.887 -0.477", "O 0.456 -2.571 -1.150", "Si 0.094 -1.005 -1.086", "O 0.203 -0.352 -2.554", "Si -0.641 0.431 -3.740", "O -1.415 -0.795 -0.517", "Si -2.763 -1.699 -0.152", "N 0.882 2.916 0.263", "Si 2.070 2.826 -1.122", "O 3.112 -0.607 1.389", "P 1.524 -0.407 1.429", "O 0.831 -1.635 1.918", "O 1.149 -0.192 -0.127", "O 1.296 0.906 2.120", "O -1.323 1.491 2.717", "O -1.590 -1.292 3.242", "O -1.792 2.072 0.054", "H 1.370 -4.880 -1.561", "H 0.339 -4.458 0.588", "H 2.515 -3.499 0.066", "H -1.376 1.576 -3.154", "H 0.338 0.909 -4.740", "H -1.596 -0.511 -4.368", "H -3.453 -2.048 -1.416", "H -3.639 -0.858 0.688", "H -2.362 -2.934 0.554", "H 1.109 2.220 1.022", "H 2.358 4.225 -1.491", "H 3.262 2.131 -0.607", "H 1.408 2.099 -2.213", "H 3.395 -1.477 1.058", "H -1.396 2.154 3.419", "H -0.112 2.687 0.001", "H -1.764 1.928 1.029", "H -0.356 1.330 2.596", "H 0.862 3.843 0.707", "H -0.748 -1.485 2.771", "H -1.772 1.168 -0.307", "H -1.667 -0.321 3.153"]}, "run_times": ["search by a learned potential (OrbMol-v2) plus a model of solvation (39 atoms): 1,033 s on 32 vCPUs (AMD EPYC).", "convergence of saddles, with the descents to their ends, by B3LYP-D4 in C-PCM water, in PySCF, 11 runs (39 atoms): 660 to 2,643 s each on 16 vCPUs (AMD EPYC, Intel Xeon).", "relaxation of the lowest candidates by B3LYP-D4 in C-PCM water, in PySCF, 4 runs (39 atoms): 193 to 1,796 s each on 16 vCPUs (AMD EPYC).", "vibrations by B3LYP-D4 in C-PCM water, in PySCF, 10 runs (39 atoms): 1,126 to 2,229 s each on 32 vCPUs (AMD EPYC, Intel Xeon).", "search by a learned potential (OrbMol-v2) plus a model of solvation, 3 runs (17 to 23 atoms): 428 to 487 s each on 16 vCPUs (AMD EPYC, Intel Xeon).", "relaxation of the lowest candidates by B3LYP-D4 in C-PCM water, in PySCF, 2 runs (22 to 23 atoms): 299 to 603 s each on 8 vCPUs (AMD EPYC).", "vibrations by B3LYP-D4 in C-PCM water, in PySCF, 3 runs (17 to 23 atoms): 212 to 815 s each on 16 vCPUs (AMD EPYC).", "relaxation of the lowest candidates by B3LYP-D4 in C-PCM water, in PySCF, 3 runs (7 to 17 atoms): 19 to 276 s each on 4 vCPUs (AMD EPYC).", "search by a learned potential (OrbMol-v2) plus a model of solvation, 2 runs (7 to 8 atoms): 22 to 161 s each on 4 vCPUs (AMD EPYC).", "vibrations by B3LYP-D4 in C-PCM water, in PySCF, 2 runs (7 to 8 atoms): 32 to 79 s each on 4 vCPUs (AMD EPYC).", "def2-TZVPD single points in PySCF, in four functionals in SMD water, and in ωB97M-V also in C-PCM and a vacuum, 5 runs (39 atoms): 727 to 1,188 s each on 16 vCPUs (AMD EPYC, Intel Xeon).", "def2-TZVPD single points in PySCF, in four functionals in SMD water, and in ωB97M-V also in C-PCM and a vacuum, 5 runs (7 to 23 atoms): 45 to 795 s each on 4 vCPUs (AMD EPYC, Intel Xeon)."]}